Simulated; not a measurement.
{"formula": "NaCdInCl6", "space_group": "P-31c", "property": "orbital make-up of the electronic states", "method": {"name": "r²SCAN+rVV10, with Löwdin's projections of the states", "program": "our DFT code", "known_error": "In our tests on 61 crystals, our DFT code and VASP agreed within 0.05 eV on a centre and 1 point on a share nine times in ten, but another choice of orbitals often changes a share by 10 to 60% of itself, and typically moves a centre by 0.1 eV, or by 0.3 for an early metal's d and 0.7 for a metal's p."}, "notes": ["Our DFT code projects the states on free atoms' orbitals, made orthogonal by Löwdin's method, and our own script averages over energy, so counts and shares are approximate.", "A shell's centre is the mean energy of the middle 80% of its filled states, over all its element's atoms, and its marks are the means around their 10% and 90% points. Its count includes its share of the bonds, so a formally empty shell has one too.", "In our tests against measurement (in arXiv:1505.05245 and arXiv:2007.11150), r²SCAN put the d states of Zn and Cd 1.6 to 3.2 eV too high.", "Energies are from the valence-band top, and states are counted down to −17 eV. A shell may have gaps between its marks, so its centre is a mean and needn't be a level. Weight in a distant band can pull a mark far out, and the centre too.", "The shares of the highest filled and the lowest empty state are means over any states that are degenerate with them. Those within 0.3 eV can differ, since a flatter band nearby can outweigh that state.", "The rest of the states lies in shells that aren't named, such as most elements' outer s, or in no orbital, as between the atoms. At the lowest empty state it is so large that the named shells are a poor description. Most metals' empty p shells aren't projected on, so their neighbours' counts and shares take in part of that weight.", "These states are calculated without spin–orbit coupling, which would split In 5p.", "The remaining notes are on the crystal's structure and ground state.", "The gap of a halide in r²SCAN+rVV10 is typically 25 to 35% too narrow, by our tests."], "structure": {"cell": {"a": 6.572, "c": 12.047}, "sites": [["Na", "2b", 0, 0, 0], ["Cd", "2c", "1/3", "2/3", 0.25], ["In", "2d", "2/3", "1/3", 0.25], ["Cl", "12i", 0.0113, 0.359, 0.6296]], "relaxed_in": "r²SCAN+rVV10", "starting_structure": "a calculated one from the Alexandria database"}, "values": {"filled_shells": {"Cd 4d": {"electrons_per_atom": 10.0, "centre_eV": -6.26, "lower_mark_eV": -6.4, "upper_mark_eV": -5.7}, "In 5s": {"electrons_per_atom": 0.8, "centre_eV": -5.94, "lower_mark_eV": -14.1, "upper_mark_eV": -4.3}, "In 5p": {"electrons_per_atom": 1.4, "centre_eV": null, "lower_mark_eV": null, "upper_mark_eV": -1.9}, "Cl 3p": {"electrons_per_atom": 5.6, "centre_eV": -1.21, "lower_mark_eV": -3.1, "upper_mark_eV": -0.2}}, "shares_within_0.3_eV_of_the_valence_band_top_percent": {"Cl 3p": 97, "Cd 4d": 3, "the rest": 1}, "shares_within_0.3_eV_of_the_conduction_band_bottom_percent": {"In 5s": 39, "Cl 3p": 24, "the rest": 36}, "shares_of_the_highest_filled_state_percent": {"Cl 3p": 97, "Cd 4d": 3}, "shares_of_the_lowest_empty_state_percent": {"In 5s": 35, "Cl 3p": 19, "the rest": 46}}, "ground_state": {"method": "r²SCAN+rVV10", "program": "our DFT code", "energy_above_hull_meV_per_atom": 0, "magnetic_order": "none"}, "notes_on_the_results": {"notes": ["Part of In 5p lies far down, among the s bands, which pull its lower mark down to −13.7 eV, and can pull its centre too, which comes out at −7.09 eV, so neither is given as a value."]}, "run_times": {"this_property": ["Our DFT code, r²SCAN+rVV10 single point with density of states (18 atoms, 75 k-points, 500-point k-mesh for the density of states): 32 s on 16 vCPUs (Intel Xeon)."]}}